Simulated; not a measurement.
{"formula": "C5H14AsF3O2P2", "space_group": "P-1", "property": "refractive index and optical absorption", "method": {"name": "r²SCAN+rVV10 by independent particles, moved to HSE06's gap, without excitons, local fields, phonons or spin–orbit coupling", "program": "dft", "known_error": "In our tests on three crystals of molecules or rare-gas atoms the refractive index was 6 to 9% too high, partly because their relaxed cells are denser than the measured ones."}, "notes": ["The onsets rest on HSE06's gap, which is too narrow in such crystals, and leave out excitons, which lower a real edge and so take back much of that error, or reverse it. In our two tests, that gap lay 0.3 and 0.4 eV above the measured edge of absorption.", "Coordinates of k are in the reciprocal axes of the conventional cell.", "The remaining notes are on the crystal's structure and ground state.", "In a crystal of molecules, the gap in r²SCAN+rVV10 was typically 35 to 45% narrower than by G₀W₀ in our tests."], "structure": {"cell": {"a": 7.495, "b": 8.097, "c": 9.576, "alpha": 76.4, "beta": 78.27, "gamma": 64.69}, "sites": [["C", "2i", 0.0432, 0.4553, 0.3198], ["C", "2i", 0.1396, 0.6871, 0.0672], ["C", "2i", 0.2588, 0.9998, 0.2065], ["C", "2i", 0.2813, 0.6372, 0.3461], ["C", "2i", 0.3889, 0.3198, 0.8601], ["H", "2i", 0.0053, 0.3854, 0.2531], ["H", "2i", 0.021, 0.813, 0.1], ["H", "2i", 0.0892, 0.4245, 0.6518], ["H", "2i", 0.078, 0.6243, 0.0108], ["H", "2i", 0.0958, 0.357, 0.4171], ["H", "2i", 0.1341, 0.0537, 0.2883], ["H", "2i", 0.1383, 0.7262, 0.3971], ["H", "2i", 0.2036, 0.9911, 0.1125], ["H", "2i", 0.2558, 0.719, -0.0074], ["H", "2i", 0.2925, 0.2441, 0.8872], ["H", "2i", 0.3042, 0.4657, 0.8209], ["H", "2i", 0.3362, 0.0932, 0.1735], ["H", "2i", 0.357, 0.525, 0.4308], ["H", "2i", 0.4528, 0.3086, 0.9564], ["As", "2i", 0.3694, 0.9006, 0.6455], ["P", "2i", 0.239, 0.5223, 0.2225], ["P", "2i", 0.4274, 0.7756, 0.283], ["O", "2i", 0.4244, 0.3606, 0.1811], ["O", "2i", 0.4783, 0.2186, 0.5942], ["F", "2i", 0.1708, 0.076, 0.5513], ["F", "2i", 0.2505, 0.748, 0.6699], ["F", "2i", 0.2458, 0.9823, 0.8109]], "relaxed_in": "r²SCAN+rVV10", "starting_structure": "a measured one from the Crystallography Open Database"}, "values": {"refractive_index_at_long_wavelengths": 1.63, "electronic_permittivity": 2.66, "refractive_index_at_589_nm": 1.65, "refractive_index_at_589_nm_by_polarisation": {"at 29° from a": 1.62, "at 39° from b": 1.65, "at 23° from c": 1.66}, "birefringence_at_long_wavelengths": 0.037, "birefringence_at_589_nm": 0.04, "abbe_number": 53, "onset_of_direct_absorption_at_1_per_μm_eV": 6.66, "onset_above_band_gap_eV": 0.03, "onset_of_direct_absorption_at_10_per_μm_eV": 6.69, "direct_absorption_at_589_nm_per_μm": 0, "efficiency_of_an_ideal_solar_cell_0.5_μm_thick_by_direct_absorption_percent": 0.0}, "ground_state": {"method": "r²SCAN+rVV10", "program": "dft", "energy_above_hull_meV_per_atom": 34, "magnetic_order": "none"}, "notes_on_the_results": {"notes": ["Every transition is moved up by 1.00 eV, which makes the least direct gap 6.66 eV, as in HSE06. The band gap in HSE06 is 6.63 eV, and without phonons nothing is absorbed between the two.", "The transition across r²SCAN+rVV10's least direct gap, at a point near k = (−0.01, 0.21, 0.39), is weak: its Kane energy 2|p|²/m is 0.84 eV, as a mean over polarisations. The first transition at that point whose mean Kane energy is 1 eV or more lies 1.73 eV higher. But absorption is strong just above that gap, so the transition across the least direct gap doesn't describe the edge.", "Some polarisation reaches 1 per μm at 6.66 eV, and at 6.83 eV all of them do, a spread of 0.17 eV. The first polarisation lies at 40° from c and the last at 14° from a, 89° apart.", "Up to 14 eV, the mean ε₂, smoothed by 0.1 eV, has peaks of 1.7 at 6.9 eV, 1.7 at 7.5 eV, 1.7 at 8.5 eV and 4.0 at 11.9 eV.", "The remaining notes are on the crystal's structure and ground state.", "Its volume ends 5% smaller than in the measured structure from which it began. The calculation leaves out thermal and zero-point expansion."]}, "run_times": {"this_property": ["HSE06 single point with band energies (54 atoms, 12 k-points, bands at 10 k-points): 37 s on 16 vCPUs (Intel Xeon).", "r²SCAN+rVV10 single point with independent-particle optics (54 atoms, 48 k-points, 226 bands, k·p interpolation between the k-points): 31 s on 16 vCPUs (AMD EPYC).", "r²SCAN+rVV10 single point with independent-particle optics (54 atoms, 48 k-points, 1 k-point for the optics, 92 empty bands): 29 s on 16 vCPUs (AMD EPYC).", "Together these used 26 vCPU-minutes."]}}